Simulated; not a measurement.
{"material": "amorphous Al₀.₉Er₀.₁O₁.₅ on GaN", "family": "amorphous insulators on GaN and silicon carbide", "design": {"channel": "GaN", "host": "Al", "guest": "Er", "share": 0.1, "nitrogen": 0}, "what": "band alignment of amorphous Al₀.₉Er₀.₁O₁.₅ on GaN(0001)", "method": "The line-up is the mean of 10 stacks in r²SCAN, and the insulator's edges are the median of 6 vibrating cells in dielectric-dependent PBE0. All were quenched with the learned potential PET-MAD. The channel's edges are HSE06's, with spin–orbit coupling. The code is our DFT code, but for the channel's lattice and spin–orbit shift and the permittivity, which are VASP's. The interfaces are abrupt, with no interlayer. A stack has a gap if r²SCAN gives it over 0.3 eV at its one k-point. The others are averaged in, and the barriers are unsound if they are the majority. VASP is version 6.6.1, in our patched build r9 for the channel, and our patched build r10 for the permittivity. Stacks and cells of the glass are tested by their structures, with limits of our own, and those that fail are left out of the means. A stack fails if no chain of bonds leads through its insulator, if it holds a molecule of N₂, or if it partly crystallised. A cell of the glass fails for either of the last two reasons, and also counts as partly crystallised if neighbouring cations' bond-order vectors q₆ overlap by over 0.5 on average. One with a bond between two anions is also run in r²SCAN on 2×2×2 k-points, and fails unless it has a gap of at least 0.5 eV there. Any that fail several tests are counted under only one. The method's own check against measurements was made without these tests. PET-MAD gives forces in two ways, as the gradient of its energy and by a quicker direct prediction, which needn't agree with it. The glass alone was quenched with the gradient. The stacks, and the glasses in the method's own check against measurements, were quenched with the direct forces. On average, the middles of the stacks' films are 90% as dense as the glass. The optical permittivity is from r²SCAN in VASP.", "check_against_measurements": {"summary": "Barriers for holes were compared with 18 photoemission values from three groups, mostly of simple oxides on GaN. A change of insulator within one group's values was 0.63 eV off, against 1.03 eV for predicting no change, but among the metal oxides alone it was hardly better than predicting no change. Barriers for electrons failed the same check (1.6 eV off, no better than no change), and oxynitrides, the interface's own dipole and the other properties are unchecked.", "properties": {"barrier for holes": {"bar": "missed, with an error in a change of 0.63 eV, where 0.5 was allowed and predicting no change gives 1.03", "least_change_taken_as_resolved": "0.65 eV"}}, "failed": {"barrier for electrons": "an error in a change of 1.63 eV, against a bar of 0.50 and 1.60 for predicting no change"}}, "known_limit": "Against 12 measured cases on GaN and SiC, ten of this method's conduction edges were within about 0.8 eV, as often high as low. MgO's was about 3 eV too low, and that of an oxide of Al and Ti 1.5 eV too high. So a change in the barrier for electrons between insulators was no better than predicting none. Where our DFT code holds a lanthanide's 4f shell in the core, it uses pslibrary's PAW files with an added f projector. That projector was set by agreement with VASP, so a repeat in VASP isn't wholly independent.", "caveats": ["The learned potential treated Er as Y. DFT has Er with its 4f shell in the core, so the edges leave out any 4f levels.", "By our own rule, a cell is partly crystallised if its cations' strongest Bragg peak is over half a perfect crystal's. Glassy ones have 0.15 to 0.4 of it, and some lie between.", "The hybrid's gaps of these glasses can miss those of real films by about 2 eV either way. Silica's is 9.9 eV against a measured 8.9 (Afanas'ev and Stesmans, 2000), and MgO's barriers on GaN are 2.3 eV for holes and 0.1 for electrons, against a measured 1.2 and 2.8 (Supardan and colleagues, 2019)."], "against_photoemission": "This very pair wasn't compared. In the check's Al₂O₃ on GaN, the insulator's conduction edge over the channel's valence edge is 0.13 eV above the median of 3 series of measurements (whose values span 0.8 eV), and the barrier for holes is within 0.1 eV of the median of 2 series of measurements (whose values span 0.8 eV). This design may miss by another amount.", "percent_of_stacks_with_a_gap": 100.0, "channel_gap_ev": 3.154, "values": {"electron_barrier_ev": 2.549, "hole_barrier_ev": 1.413, "insulator_gap_ev": 7.116, "density_g_cm3": 3.736, "optical_permittivity": 2.818}, "standard_errors_of_sampling": {"electron_barrier_ev": 0.103, "hole_barrier_ev": 0.11, "insulator_gap_ev": 0.051, "density_g_cm3": 0.041, "optical_permittivity": 0.021}, "tests_of_the_structures": {"stacks": {"calculated": 10, "passed": 10}, "cells_of_the_glass": {"calculated": 6, "passed": 6}}, "definitions": "The barrier for holes is the channel's valence edge less the insulator's, and that for electrons is the insulator's conduction edge less the channel's. By our own rule, the glass's valence edge passes over one filled level for every 20 anions, which in oxides usually puts it 0.2 to 0.7 eV under the highest, and with nitrogen can put it further. Its conduction edge passes over up to as many empty levels that are spread over fewer than ten atoms.", "run_times": ["r²SCAN and HSE06 on the channel's crystal in our DFT code (4 atoms): 11 s on 16 vCPUs (Intel Xeon).", "melt and quench of the insulator on the channel with PET-MAD, 10 runs (302 atoms): 884 to 2,356 s each on 16 vCPUs (AMD EPYC, Intel Xeon).", "r²SCAN relaxation of the stack in our DFT code, 10 runs (392 atoms): 350 to 906 s each on 16 vCPUs (Intel Xeon).", "melt, quench and vibrations of the glass with PET-MAD, on its energy's gradient, 6 runs (120 atoms): 4,378 to 6,152 s each on 4 vCPUs (AMD EPYC).", "r²SCAN relaxation of the glass in our DFT code, 6 runs (120 atoms): 99 to 386 s each on 16 vCPUs (AMD EPYC, Intel Xeon).", "levels of the glass in our DFT code, once with HSE06 and twice with dielectric-dependent PBE0, 6 runs (120 atoms): 188 to 374 s each on 16 vCPUs (AMD EPYC, Intel Xeon)."]}